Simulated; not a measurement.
{"reaction": "CoCl2(tmeda) → CoCl(tmeda) + Cl", "what": "Loss of Cl from dichloro(tetramethylethylenediamine)cobalt as a radical, in the gas", "ligands": {"tmeda": "tetramethylethylenediamine"}, "about": "Each species is calculated as one uncharged molecule in vacuum, in its lowest form found, whatever its form in a real solid, liquid or vapour. Molecules are chosen to fill series, and some have never been made.", "series": ["Loss of Cl from MCl2(tmeda) as a radical, in the gas"], "method": {"program": "The DFT code, in Gaussian basis sets, with all electrons and scalar relativity (X2C).", "structures": "Shapes, conformers and spins were searched with the learned potential OrbMol-v2. The lowest few of each spin were then relaxed in PBE0-D3(BJ), which also gave the harmonic vibrations. That used x2c-TZVPPall on C and H, and the energies' basis on other atoms.", "energies": "Single points on those structures, each with a search for lower electronic states, in x2c-TZVPPall (quadruple zeta from K on) with added diffuse functions, and with no counterpoise correction. Open shells are unrestricted, and so is a singlet where that lowers it. Each species has the spin that is lowest in ωB97M-V, which is the main method. ωB97M(2) is a double hybrid. Its second-order term can fail badly for a partly filled d shell, above all in the first row.", "CCSD(T)": "On restricted Hartree–Fock orbitals, in x2c-TZVPPall, plus MP2's change on going to x2c-QZVPPall with added diffuse functions. Hf to Hg instead have cc-pwCVTZ-PP and cc-pwCVQZ-PP, with core potentials. The valence is correlated, with any shells just under it, and the rest is frozen. It isn't extrapolated to a complete basis.", "thermal_terms": "An ideal gas at 1 bar, of rigid rotors with PBE0-D3(BJ)'s unscaled harmonic vibrations. The entropy of modes under about 100 cm⁻¹ is damped by Grimme's formula. Only one conformer counts, so entropies and free energies of floppy molecules are rough. All the methods share these terms, and the spin–orbit shift.", "charges_and_bond_orders": "Intrinsic charges and spin populations come from the DFT code's own form of intrinsic atomic orbitals, and bond orders are Wiberg–Mayer indices in similar orbitals.", "spin_orbit_coupling": "Only degenerate radicals' first-order lowering is counted, from their PBE0 orbitals, or for a free atom from the DFT code's built-in PBE atom."}, "check_against_measurements": "On 30 measured transition metals' bond enthalpies (nearly all to F, Cl or methyl, and none of them to Zr or Hf), ωB97M-V is off by a mean of 18 kJ/mol (4.8%), and passes the marks that were set beforehand. Its changes between like molecules are 23% off, and 47 of the 49 clear ones have the right sign. The other methods' mean errors are PBE0-D3(BJ) 3.7%, r²SCAN-D4 6.2%, ωB97M(2) 5.3%, CCSD(T) 3.8% on 25. CCSD(T)'s leaves out 1 case with a free Cu atom or opposed spins, withheld by a rule made after this check showed that such values can be far off.", "check_of_the_search": "Of 139 random reactions that were searched again, with 2.5 times the effort and other random starts, 0 of 263 species and 2 of 32 saddles came out over 4 kJ/mol lower. The largest fall in a barrier was 41 kJ/mol (13%). The reaction enthalpies moved by a mean of 0.1 kJ/mol (0.04%). That leaves out 1 whose repeat hadn't ended.", "doubts": ["Some of these results are doubtful; see the notes after them."], "products_less_reactants": {"enthalpy_at_298_K_kJ_per_mol": {"ωB97M-V": 418.0, "PBE0-D3(BJ)": 423.4, "r²SCAN-D4": 410.0, "ωB97M(2)": 391.6, "CCSD(T)": 418.7}, "agreement": "The 5 values agree on its sign. They span 32 kJ/mol, or 8% of ωB97M-V's.", "its_parts_kJ_per_mol": {"ωB97M-V electronic energy": 426.0, "spin–orbit shift": -3.7, "PBE0-D3(BJ) zero-point energy": -6.8, "heating to 298 K": 2.4}, "PBE0-D3(BJ)_entropy_at_298_K_J_per_mol_K": 141, "ωB97M-V_Gibbs_energy_at_1_bar_kJ_per_mol": {"298 K": 376, "500 K": 348, "700 K": 319}, "D3(BJ)_dispersion's_part_of_PBE0's_value_kJ_per_mol": 13.4}, "the_broken_bond_in_PBE0-D3(BJ)": {"ligand": "Cl", "distances_Å": {"Co–Cl": 2.201}, "bond_order": 0.48, "relaxed_force_constant_N_per_m": 162, "ligand's_intrinsic_charge_e": -0.7, "ligand's_Bader_charge_e": -0.7, "electronic_energy_to_part_the_unrelaxed_fragments_kJ_per_mol": 468, "their_relaxation_afterwards_kJ_per_mol": {"the rest": -36, "the ligand": 0}}, "ceilings_on_the_rate": {"method": "A rough ceiling, as no path was searched: the equilibrium constant, times the rate at which the two products would rejoin if every collision of hard spheres 5 Å across did so, and at most kT/h. A barrier to rejoining, a change of spin or the need to line up makes the real rate lower, perhaps by powers of ten. It's the forward rate alone, in the high-pressure limit, so a small molecule at a reactor's pressure can be far slower, and a surface far faster. The rates aren't checked against measurements, and an error of 10 kJ/mol changes one 8-fold at 300 °C. The methods share their entropies, whose error can be tenfold too, and isn't in the spread.", "200 °C": {"log10_of_the_rate_per_s": {"ωB97M-V": -29.0, "PBE0-D3(BJ)": -29.6, "r²SCAN-D4": -28.1, "ωB97M(2)": -26.0, "CCSD(T)": -29.0}, "spread_across_methods_in_powers_of_ten": 3.5, "in_ωB97M-V": {"set_by": "the products' parting", "ΔH_kJ_per_mol": 418, "log10_of_the_prefactor_of_exp(−ΔH/RT)_per_s": 17.2}}, "300 °C": {"log10_of_the_rate_per_s": {"ωB97M-V": -20.9, "PBE0-D3(BJ)": -21.4, "r²SCAN-D4": -20.2, "ωB97M(2)": -18.5, "CCSD(T)": -21.0}, "spread_across_methods_in_powers_of_ten": 2.9, "in_ωB97M-V": {"set_by": "the products' parting", "ΔH_kJ_per_mol": 418, "log10_of_the_prefactor_of_exp(−ΔH/RT)_per_s": 17.1}}, "400 °C": {"log10_of_the_rate_per_s": {"ωB97M-V": -15.3, "PBE0-D3(BJ)": -15.7, "r²SCAN-D4": -14.7, "ωB97M(2)": -13.3, "CCSD(T)": -15.4}, "spread_across_methods_in_powers_of_ten": 2.5, "in_ωB97M-V": {"set_by": "the products' parting", "ΔH_kJ_per_mol": 418, "log10_of_the_prefactor_of_exp(−ΔH/RT)_per_s": 17.1}}}, "species": [{"species": "CoCl2(tmeda)", "name": "dichloro(tetramethylethylenediamine)cobalt", "formula": "C6H16Cl2CoN2", "spin": "quartet", "⟨S²⟩_in_ωB97M-V": 3.757, "spins_tried": ["doublet", "quartet"], "starts_relaxed": {"by the learned potential": 46, "by DFT, until clearly higher": 3}, "in_PBE0-D3(BJ)": {"bonds_to_the_centre": [{"ligand": "Cl", "count": 2, "distances_Å": {"Co–Cl": 2.201}, "bond_order": 0.48, "relaxed_force_constant_N_per_m": 162, "ligand's_intrinsic_charge_e": -0.7}, {"ligand": "tmeda", "count": 1, "binds": "by 2 of its 2 possible donor atoms", "distances_Å": {"Co–N": [2.127, 2.128]}, "sum_of_those_bonds'_orders": 0.47, "ligand's_intrinsic_charge_e": 0.23}], "angles_degrees": {"Cl–Co–Cl": [131], "Cl–Co–N": [107, 108], "N–Co–N": [87]}, "centre's_charge_e": {"intrinsic": 1.18, "Bader": 1.18}, "centre's_intrinsic_spin_population": 2.68, "dipole_moment_D": 8.48, "highest_filled_level_eV": -6.47, "orbital_gap_eV": 5.11, "zero_point_energy_kJ_per_mol": 602.7, "entropy_at_298_K_J_per_mol_K": 511, "strongest_harmonic_infrared_bands_[cm⁻¹,km/mol]": [[393, 78], [1496, 102], [1502, 44], [3016, 193], [3028, 98]], "atoms_Å": "Co 0.000 0.000 0.000; Cl -1.974 0.817 -0.529; Cl 1.358 0.502 1.657; C -1.519 -2.591 0.071; N -0.146 -2.120 -0.114; C 0.728 -2.763 0.870; C 0.309 -2.389 -1.485; C 1.498 -1.525 -1.857; N 1.171 -0.094 -1.773; C 2.393 0.705 -1.671; C 0.399 0.340 -2.940; H -1.589 -3.672 -0.101; H -2.182 -2.060 -0.609; H -1.837 -2.374 1.089; H 0.708 -3.853 0.745; H 0.392 -2.503 1.871; H 1.749 -2.401 0.772; H 0.567 -3.449 -1.607; H -0.527 -2.182 -2.155; H 2.325 -1.713 -1.170; H 1.847 -1.785 -2.864; H 3.034 0.554 -2.549; H 2.931 0.435 -0.764; H 2.127 1.758 -1.603; H 0.131 1.388 -2.821; H 0.986 0.211 -3.857; H -0.530 -0.219 -3.016"}}, {"species": "CoCl(tmeda)", "name": "chloro(tetramethylethylenediamine)cobalt", "formula": "C6H16ClCoN2", "spin": "triplet", "⟨S²⟩_in_ωB97M-V": 2.022, "spins_tried": ["singlet", "triplet"], "electronic_energies_of_other_low_spins_over_this_one_kJ_per_mol": {"broken-symmetry singlet (a mixture of spins, with ⟨S²⟩ = 0.90 in ωB97M-V)": {"ωB97M-V": 62.2, "PBE0-D3(BJ)": 61.5, "r²SCAN-D4": 69.8, "ωB97M(2)": 47.5}}, "starts_relaxed": {"by the learned potential": 46, "by DFT, until clearly higher": 3}, "in_PBE0-D3(BJ)": {"bonds_to_the_centre": [{"ligand": "Cl", "count": 1, "distances_Å": {"Co–Cl": 2.133}, "bond_order": 0.54, "relaxed_force_constant_N_per_m": 177, "ligand's_intrinsic_charge_e": -0.68}, {"ligand": "tmeda", "count": 1, "binds": "by 2 of its 2 possible donor atoms", "distances_Å": {"Co–N": [2.076, 2.181]}, "sum_of_those_bonds'_orders": 0.4, "ligand's_intrinsic_charge_e": 0.17}], "angles_degrees": {"Cl–Co–N": [114, 161], "N–Co–N": [84]}, "centre's_charge_e": {"intrinsic": 0.51, "Bader": 0.6}, "centre's_intrinsic_spin_population": 1.94, "dipole_moment_D": 8.81, "highest_filled_level_eV": -4.12, "orbital_gap_eV": 3.55, "zero_point_energy_kJ_per_mol": 595.9, "entropy_at_298_K_J_per_mol_K": 486, "strongest_harmonic_infrared_bands_[cm⁻¹,km/mol]": [[1494, 90], [2984, 190], [2994, 114], [3007, 128], [3117, 37]], "atoms_Å": "Co 0.000 0.000 0.000; Cl -1.467 -1.518 0.311; C 2.344 -1.485 1.201; N 1.737 -0.166 1.308; C 1.237 0.037 2.662; C 2.654 0.892 0.902; C 1.884 2.123 0.468; N 0.885 1.793 -0.558; C 1.523 1.571 -1.858; C -0.081 2.884 -0.681; H 1.591 -2.238 1.431; H 2.685 -1.650 0.179; H 3.196 -1.602 1.887; H 0.482 -0.719 2.876; H 0.759 1.012 2.750; H 2.047 -0.032 3.403; H 3.357 1.161 1.703; H 3.254 0.516 0.071; H 2.576 2.895 0.105; H 1.347 2.544 1.319; H 2.219 0.735 -1.808; H 2.067 2.469 -2.183; H 0.761 1.329 -2.596; H -0.588 3.033 0.271; H -0.828 2.622 -1.429; H 0.414 3.819 -0.980"}}, {"species": "Cl", "name": "chlorine atom", "formula": "Cl", "smiles": "[Cl]", "spin": "doublet", "⟨S²⟩_in_ωB97M-V": 0.752}], "notes_on_the_results": {"doubts": ["The DFT code warned of CoCl(tmeda) in CCSD(T) (large singles), so that method's value is less sure."]}, "run_times": ["search over shapes, conformers and spins, with the learned potential OrbMol-v2, 2 runs (26 to 27 atoms): 205 to 229 s each on 4 vCPUs (AMD EPYC).", "PBE0-D3(BJ) relaxations and vibrations, in the DFT code, 2 runs (26 to 27 atoms): 1,412 to 1,733 s each on 16 vCPUs (AMD EPYC).", "single points in four functionals, with PBE0's charges and bond orders, in the DFT code, 3 runs (26 to 27 atoms): 568 to 884 s each on 16 vCPUs (AMD EPYC).", "PBE0-D3(BJ) relaxations and vibrations, in the DFT code (1 atoms): 5 s on 4 vCPUs (Intel Xeon).", "single points in four functionals, with PBE0's charges and bond orders, in the DFT code (1 atoms): 7 s on 4 vCPUs (Intel Xeon).", "CCSD(T) in a triple-zeta basis, and MP2 in a quadruple-zeta one, in the DFT code, 2 runs (26 to 27 atoms): 280 to 471 s each on one H200.", "CCSD(T) in a triple-zeta basis, and MP2 in a quadruple-zeta one, in the DFT code (1 atoms): 4 s on 4 vCPUs (AMD EPYC).", "PBE0-D3(BJ) single points of the two unrelaxed fragments, in the DFT code (26 atoms): 65 s on 8 vCPUs (AMD EPYC)."]}